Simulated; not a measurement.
{"formula": "PbMnCl5", "space_group": "C2/c", "property": "Bader charges", "method": {"name": "r²SCAN+U+rVV10 (U = 1.7 eV on Mn), with Bader's analysis of the density", "program": "our DFT code", "known_error": "In our tests on over 100 crystals, our DFT code's and VASP's mean charges of an element differed by 0.01 e in the median, and by about 0.3 e at most, in perchlorates, where our DFT code's match a calculation with all the electrons."}, "notes": ["Sites are numbered by element in the order of the structure's list, and are given only where an element's atoms differ by 0.05 e or more.", "A Bader charge is not an oxidation state: in a salt it's usually smaller, and in an alloy it also counts how the atoms share the space.", "Our own script averages the atoms' charges, and gives any maximum of the density on a bond between two like atoms of a non-metal or metalloid to those atoms.", "The values leave out spin–orbit coupling.", "The remaining notes are on the crystal's structure and ground state.", "In our tests on five chlorides and bromides, the gap in r²SCAN with a U was up to 1.5 eV too narrow.", "r²SCAN+U+rVV10 can choose the wrong magnetic order, or give one to a crystal that really has none."], "values": {"mean_charges_e": {"Pb": 1.37, "Mn": 1.6, "Cl": -0.59}, "charges_of_unlike_sites_e": {"Cl1": -0.69, "Cl2": -0.56, "Cl3": -0.58}, "mean_basin_volumes_Å3": {"Pb": 24.5, "Mn": 9.7, "Cl": 29.2}}, "structure": {"cell": {"a": 8.952, "b": 9.141, "c": 9.584, "beta": 109.55}, "sites": [["Pb", "4e", 0, 0.067, 0.25], ["Mn", "4c", 0.25, 0.25, 0], ["Cl", "4e", 0, 0.761, 0.25], ["Cl", "8f", 0.0879, 0.3326, 0.1203], ["Cl", "8f", 0.2072, 0.0087, 0.0536]], "relaxed_in": "r²SCAN+U+rVV10 (U = 1.7 eV on Mn)", "starting_structure": "a calculated one from the Alexandria database"}, "ground_state": {"method": "r²SCAN+U+rVV10", "program": "our DFT code", "energy_above_hull_meV_per_atom": 49, "magnetic_order": "antiferromagnetic"}, "notes_on_the_results": {"notes": ["The basins leave out 2% of the cell, where the density is under 0.001 electrons per bohr³."]}, "run_times": {"this_property": ["Our DFT code, r²SCAN+U+rVV10 single point with Bader charges (14 atoms, 96 k-points, spin-polarised): 61 s on 16 vCPUs (Intel Xeon)."]}}